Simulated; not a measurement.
{"series": "Core levels after adsorption of HNMe2 on hydroxylated SiO₂", "what_changes": "its form and face", "about": "These values are gathered from the members' own records, and the series may have further members that aren't given here. A pair of members is compared in the methods that have both. The methods disagree on it if two put it in opposite orders, each by more than any stated margin, and it's otherwise too close to tell if one is within that margin. Signs are counted likewise. A percentage is null where the mean size is within the margin. Agreement between methods doesn't show that they're right.", "quantities": [{"quantity": "N 1s binding energy from the clean face's vacuum level, in eV", "methods_and_checks": ["Plane-wave PAW DFT in VASP 6.6.1, as the difference of total energies with and without a core hole, corrected on a surface for the hole's periodic images. Each functional takes the same structure, which r²SCAN+rVV10 in our DFT code relaxed, mostly from a learned potential's proposal. Each element's binding energies are tied to one measured line, so the functionals' agreement on their size shows little, and it's their changes between members that test them. The runs have a frozen core, and on our test molecules r²SCAN's 2p shifts of Al, Si, P and S were on average 6 to 7% larger than all-electron PySCF's, by up to 0.6 eV, and some metals' were off by as large a share or more. A small shift whose initial- and final-state parts nearly cancel can be off by a larger one. A member with unlike atoms of an element gives the sort that its note names. Unless the quantity names an element, that atom can be of another element from one member to the next, as the one that binds comes first. Outside metals each face has its own zero, its vacuum level, so a change of binding energy between faces includes that of their potentials, and spectra wouldn't show it as it stands. Members can differ in their site and coverage, and their own records have the known errors."], "members": [{"member": "α-quartz SiO₂(0001) with 9.7 geminal silanols per nm²", "note": "1s of N in HNMe2 (which has no bond to the surface), bonded to 2 H and 2 C; its sort is unchecked against measurements", "r²SCAN": 406.72, "HSE06": 406.81, "PBEsol": 406.75}, {"member": "α-cristobalite SiO₂(101) with 4.9 single silanols per nm²", "note": "1s of N in HNMe2 (which has no bond to the surface), bonded to H and 2 C; its sort is unchecked against measurements", "r²SCAN": 405.21, "HSE06": 405.25, "PBEsol": 405.29}, {"member": "amorphous SiO₂ with 4.1 OH per nm²", "note": "1s of N in HNMe2 (which has no bond to the surface), bonded to H and 2 C; its sort is unchecked against measurements", "r²SCAN": 405.87, "HSE06": 405.92, "PBEsol": 405.94}], "agreement": {"margin": 0.1, "all methods": {"on_each_member's_sign": {"agree": 3, "disagree": 0}, "on_each_pair's_order": {"agree": 3, "disagree": 0}}, "HSE06 against r²SCAN": {"on_each_member's_sign": {"agree": 3, "disagree": 0}, "on_each_pair's_order": {"agree": 3, "disagree": 0}, "mean_difference": 0.06, "mean_absolute_difference_as_percent_of_the_mean_size": 0.0, "mean_absolute_difference_in_changes_between_members_as_percent_of_their_mean_size": 3.3}, "PBEsol against r²SCAN": {"on_each_member's_sign": {"agree": 3, "disagree": 0}, "on_each_pair's_order": {"agree": 3, "disagree": 0}, "mean_difference": 0.06, "mean_absolute_difference_as_percent_of_the_mean_size": 0.0, "mean_absolute_difference_in_changes_between_members_as_percent_of_their_mean_size": 3.3}}}, {"quantity": "shift from free HNMe2's N bonded to H and 2 C, in eV", "methods_and_checks": ["Plane-wave PAW DFT in VASP 6.6.1, as the difference of total energies with and without a core hole, corrected on a surface for the hole's periodic images. Each functional takes the same structure, which r²SCAN+rVV10 in our DFT code relaxed, mostly from a learned potential's proposal. Each element's binding energies are tied to one measured line, so the functionals' agreement on their size shows little, and it's their changes between members that test them. The runs have a frozen core, and on our test molecules r²SCAN's 2p shifts of Al, Si, P and S were on average 6 to 7% larger than all-electron PySCF's, by up to 0.6 eV, and some metals' were off by as large a share or more. A small shift whose initial- and final-state parts nearly cancel can be off by a larger one. A member with unlike atoms of an element gives the sort that its note names. Unless the quantity names an element, that atom can be of another element from one member to the next, as the one that binds comes first. Outside metals each face has its own zero, its vacuum level, so a change of binding energy between faces includes that of their potentials, and spectra wouldn't show it as it stands. Members can differ in their site and coverage, and their own records have the known errors."], "members": [{"member": "α-quartz SiO₂(0001) with 9.7 geminal silanols per nm²", "note": "1s of N in HNMe2 (which has no bond to the surface), bonded to 2 H and 2 C; counted from free HNMe2's N bonded to H and 2 C; its sort is unchecked against measurements", "r²SCAN": 1.86, "HSE06": 1.93, "PBEsol": 1.78}, {"member": "α-cristobalite SiO₂(101) with 4.9 single silanols per nm²", "note": "1s of N in HNMe2 (which has no bond to the surface), bonded to H and 2 C; counted from free HNMe2's N bonded to H and 2 C; its sort is unchecked against measurements", "r²SCAN": 0.35, "HSE06": 0.37, "PBEsol": 0.33}, {"member": "amorphous SiO₂ with 4.1 OH per nm²", "note": "1s of N in HNMe2 (which has no bond to the surface), bonded to H and 2 C; counted from free HNMe2's N bonded to H and 2 C; its sort is unchecked against measurements", "r²SCAN": 1.01, "HSE06": 1.04, "PBEsol": 0.98}], "agreement": {"margin": 0.1, "all methods": {"on_each_member's_sign": {"agree": 3, "disagree": 0}, "on_each_pair's_order": {"agree": 3, "disagree": 0}}, "HSE06 against r²SCAN": {"on_each_member's_sign": {"agree": 3, "disagree": 0}, "on_each_pair's_order": {"agree": 3, "disagree": 0}, "mean_difference": 0.04, "mean_absolute_difference_as_percent_of_the_mean_size": 3.7, "mean_absolute_difference_in_changes_between_members_as_percent_of_their_mean_size": 3.3}, "PBEsol against r²SCAN": {"on_each_member's_sign": {"agree": 3, "disagree": 0}, "on_each_pair's_order": {"agree": 3, "disagree": 0}, "mean_difference": -0.0433, "mean_absolute_difference_as_percent_of_the_mean_size": 4.0, "mean_absolute_difference_in_changes_between_members_as_percent_of_their_mean_size": 4.0}}}, {"quantity": "C 1s binding energy from the clean face's vacuum level, in eV", "methods_and_checks": ["Plane-wave PAW DFT in VASP 6.6.1, as the difference of total energies with and without a core hole, corrected on a surface for the hole's periodic images. Each functional takes the same structure, which r²SCAN+rVV10 in our DFT code relaxed, mostly from a learned potential's proposal. Each element's binding energies are tied to one measured line, so the functionals' agreement on their size shows little, and it's their changes between members that test them. The runs have a frozen core, and on our test molecules r²SCAN's 2p shifts of Al, Si, P and S were on average 6 to 7% larger than all-electron PySCF's, by up to 0.6 eV, and some metals' were off by as large a share or more. A small shift whose initial- and final-state parts nearly cancel can be off by a larger one. A member with unlike atoms of an element gives the sort that its note names. Unless the quantity names an element, that atom can be of another element from one member to the next, as the one that binds comes first. Outside metals each face has its own zero, its vacuum level, so a change of binding energy between faces includes that of their potentials, and spectra wouldn't show it as it stands. Members can differ in their site and coverage, and their own records have the known errors."], "members": [{"member": "α-quartz SiO₂(0001) with 9.7 geminal silanols per nm²", "note": "1s of C in HNMe2 (which has no bond to the surface), bonded to 3 H and N; its sort is unchecked against measurements", "r²SCAN": 292.35, "HSE06": 292.4, "PBEsol": 292.28}, {"member": "α-cristobalite SiO₂(101) with 4.9 single silanols per nm²", "note": "1s of C in HNMe2 (which has no bond to the surface), bonded to 3 H and N; its sort is unchecked against measurements", "r²SCAN": 291.32, "HSE06": 291.34, "PBEsol": 291.28}, {"member": "amorphous SiO₂ with 4.1 OH per nm²", "note": "1s of C in HNMe2 (which has no bond to the surface), bonded to 3 H and N; its sort is unchecked against measurements", "r²SCAN": 291.45, "HSE06": 291.47, "PBEsol": 291.39}], "agreement": {"margin": 0.1, "all methods": {"on_each_member's_sign": {"agree": 3, "disagree": 0}, "on_each_pair's_order": {"agree": 3, "disagree": 0}}, "HSE06 against r²SCAN": {"on_each_member's_sign": {"agree": 3, "disagree": 0}, "on_each_pair's_order": {"agree": 3, "disagree": 0}, "mean_difference": 0.03, "mean_absolute_difference_as_percent_of_the_mean_size": 0.0, "mean_absolute_difference_in_changes_between_members_as_percent_of_their_mean_size": 2.9}, "PBEsol against r²SCAN": {"on_each_member's_sign": {"agree": 3, "disagree": 0}, "on_each_pair's_order": {"agree": 3, "disagree": 0}, "mean_difference": -0.0567, "mean_absolute_difference_as_percent_of_the_mean_size": 0.0, "mean_absolute_difference_in_changes_between_members_as_percent_of_their_mean_size": 2.9}}}, {"quantity": "shift from free HNMe2's C bonded to 3 H and N, in eV", "methods_and_checks": ["Plane-wave PAW DFT in VASP 6.6.1, as the difference of total energies with and without a core hole, corrected on a surface for the hole's periodic images. Each functional takes the same structure, which r²SCAN+rVV10 in our DFT code relaxed, mostly from a learned potential's proposal. Each element's binding energies are tied to one measured line, so the functionals' agreement on their size shows little, and it's their changes between members that test them. The runs have a frozen core, and on our test molecules r²SCAN's 2p shifts of Al, Si, P and S were on average 6 to 7% larger than all-electron PySCF's, by up to 0.6 eV, and some metals' were off by as large a share or more. A small shift whose initial- and final-state parts nearly cancel can be off by a larger one. A member with unlike atoms of an element gives the sort that its note names. Unless the quantity names an element, that atom can be of another element from one member to the next, as the one that binds comes first. Outside metals each face has its own zero, its vacuum level, so a change of binding energy between faces includes that of their potentials, and spectra wouldn't show it as it stands. Members can differ in their site and coverage, and their own records have the known errors."], "members": [{"member": "α-quartz SiO₂(0001) with 9.7 geminal silanols per nm²", "note": "1s of C in HNMe2 (which has no bond to the surface), bonded to 3 H and N; counted from free HNMe2's C bonded to 3 H and N; its sort is unchecked against measurements", "r²SCAN": 0.95, "HSE06": 0.98, "PBEsol": 0.87}, {"member": "α-cristobalite SiO₂(101) with 4.9 single silanols per nm²", "note": "1s of C in HNMe2 (which has no bond to the surface), bonded to 3 H and N; counted from free HNMe2's C bonded to 3 H and N; its sort is unchecked against measurements", "r²SCAN": -0.08, "HSE06": -0.08, "PBEsol": -0.13}, {"member": "amorphous SiO₂ with 4.1 OH per nm²", "note": "1s of C in HNMe2 (which has no bond to the surface), bonded to 3 H and N; counted from free HNMe2's C bonded to 3 H and N; its sort is unchecked against measurements", "r²SCAN": 0.05, "HSE06": 0.06, "PBEsol": -0.01}], "agreement": {"margin": 0.1, "all methods": {"on_each_member's_sign": {"agree": 1, "disagree": 0, "too_close_to_tell": 2}, "on_each_pair's_order": {"agree": 3, "disagree": 0}}, "HSE06 against r²SCAN": {"on_each_member's_sign": {"agree": 1, "disagree": 0, "too_close_to_tell": 2}, "on_each_pair's_order": {"agree": 3, "disagree": 0}, "mean_difference": 0.0133, "mean_absolute_difference_as_percent_of_the_mean_size": 3.7, "mean_absolute_difference_in_changes_between_members_as_percent_of_their_mean_size": 2.9}, "PBEsol against r²SCAN": {"on_each_member's_sign": {"agree": 1, "disagree": 0, "too_close_to_tell": 2}, "on_each_pair's_order": {"agree": 3, "disagree": 0}, "mean_difference": -0.0633, "mean_absolute_difference_as_percent_of_the_mean_size": 17.6, "mean_absolute_difference_in_changes_between_members_as_percent_of_their_mean_size": 2.9}}}]}